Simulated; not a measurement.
{"formula": "MoS2", "space_group": "P6_3/mmc", "property": "a dopant's or impurity's charge states, levels and formation energy", "of": {"defect": "Ca on Mo's site"}, "series": ["Guests on Mo's site in MoS2 (P6_3/mmc)", "Ca on Mo's site in different crystals"], "results": {"r²SCAN+rVV10": {"method": {"name": "r²SCAN+rVV10 supercell at one k-point, searched from several starting structures in PBEsol, corrected for its size, and set against HSE06's band edges, with the energies of the states that are stable or nearly so from a larger supercell of 114 atoms at four k-points", "program": "VASP 6.6.1 for the supercells and the alignment of the band edges, and our DFT code for the host's permittivities, gap in HSE06 and competing phases, with our own scripts for the search, the relaxations and the size correction", "known_error": "As it's run here, against 16 measured levels of s and p elements on a site (12 in Si or Ge), this method was 0.09 eV off on average, or 7% of the gap (34% at worst), where guessing mid-gap is 31% off. That passed our mark. It gave no value for 2 more. The tests of the method as it's run here weren't blind: the calculation, and our rules for which values count, were refined after results on those cases had been seen, though nothing was fitted to them. Formation energies were checked only for 8 interstitial 3d metals in Si, and were 0.43 eV (16%) from measured ones on average, and mostly too low.", "formation_energies": "They are VASP's, all lowered by 0.10 eV, which is our DFT code's difference from it on single points at a charge of −2, each with its own elements. That is because VASP's PAW files here are lighter."}, "values": {"host_band_gap_in_HSE06_eV": 1.48, "stable_charges": [0, -1, -2], "further_charges_may_be_stable": true, "transition_levels": [{"charges": "0/-1", "above_valence_band_eV": 0.24, "below_conduction_band_eV": 1.24}, {"charges": "-1/-2", "above_valence_band_eV": 0.64, "below_conduction_band_eV": 0.84}], "formation_energy_with_fermi_level_at_valence_band_top_eV": {"0": 4.87, "-1": 5.11, "-2": 5.74}, "formation_energy_with_fermi_level_in_mid_gap_eV": 4.27, "growth_for_these_energies": {"favours_the_defect": "most", "chemical_potentials_from_elements_at_0_K_eV": {"Ca": -4.95, "Mo": -2.97}, "in_equilibrium_with": ["elemental S", "solid CaS from the Materials Project"]}, "unpaired_electrons": {"0": 2, "-1": null, "-2": null}, "capture_of_a_carrier": {"check_of_the_relaxation_energy": {"method": "r²SCAN+rVV10 in VASP, on its own structures, corrected for each cell's size", "in_the_first_supercell_at_one_k_point_eV": 0.05, "in_114_atoms_with_four_k_points_eV": 0.02}, "charge_before": -1, "captures": "electron", "zero_phonon_line_eV": 0.84, "relaxation_energy_eV": 0.05, "mean_phonon_energy_meV": null, "huang_rhys_factor": null, "classical_barrier_to_nonradiative_capture_eV": null, "emission_peak_if_radiative_eV": 0.79, "emission_width_at_300_K_eV": 0.12}}, "bader_charges": {"method": "Bader's partition of r²SCAN+rVV10's density in our DFT code, on VASP's structures and spins, in units of e. They are usually much smaller than formal charges.", "by_the_cell's_charge": {"0": {"guest": 1.32, "atom_that_it_replaces": 1.32, "nearest_neighbours": [{"element": "S", "count": 6, "mean_charge": -0.72, "in_the_perfect_crystal": -0.66}]}, "−1": {"guest": 1.31, "atom_that_it_replaces": 1.32, "nearest_neighbours": [{"element": "S", "count": 6, "mean_charge": -0.76, "in_the_perfect_crystal": -0.66}]}, "−2": {"guest": 1.29, "atom_that_it_replaces": 1.32, "nearest_neighbours": [{"element": "S", "count": 6, "mean_charge": -0.79, "in_the_perfect_crystal": -0.66}]}, "−3": {"guest": 1.28, "atom_that_it_replaces": 1.32, "nearest_neighbours": [{"element": "S", "count": 6, "mean_charge": -0.82, "in_the_perfect_crystal": -0.66}]}}}, "second_code": {"method": "Our DFT code repeated the stable states in r²SCAN+rVV10 as single points on VASP's structures and spins, with its own PAW files and its own energies of the elements. It then searched each for a lower electronic state, with the spin free and the atoms held. The structures, the band edges, any change in a larger supercell and any hydrogen-like estimate are taken from the first calculation, so those aren't checked.", "levels_above_valence_band": {"(0/−1)": {"VASP_eV": 0.24, "dft_eV": 0.22, "difference_as_percent_of_the_gap": -0.8}, "(−1/−2)": {"VASP_eV": 0.64, "dft_eV": 0.62, "difference_as_percent_of_the_gap": -1.2}}, "formation_energy_from_the_elements_in_mid_gap": {"VASP_eV": 2.4, "dft_eV": 2.29, "difference_as_percent": -4.3}, "search_by_charge": {"0": "It found no state more than 0.05 eV lower.", "−1": "It found no state more than 0.05 eV lower.", "−2": "It found no state more than 0.05 eV lower.", "−3": "It found no state more than 0.05 eV lower."}}, "g0w0": {"method": "Our DFT code ran G₀W₀ from r²SCAN, without spin–orbit coupling, on the host's own cell, with a k-mesh of 5×5×2, and on the defect's closed shells, with the supercell's 54 sites and one k-point. A closed shell's quasiparticle gives the level with the atoms held, and our own code corrects that for the cell's size, taking its charge as a point. It also adds the change that treating the layers as dielectric slabs makes to r²SCAN+rVV10's level in that cell. VASP's energy of the relaxation that follows is added where an electron leaves, and subtracted where one arrives. A level that takes several electrons at once is the mean of its steps. These levels weren't converged in the cell's size or checked against measurements, and a d or f level can depend strongly on the functional from which G₀W₀ starts.", "host's_gap_eV": 1.41, "levels": {"(−1/−2)": {"r²SCAN+rVV10's_level_as_percent_of_HSE06's_gap": 43, "doubt": "Our DFT code warned of this quasiparticle, or it mixes several of r²SCAN's orbitals.", "G₀W₀'s_level_above_its_valence_band_eV": 0.63, "as_percent_of_its_gap": 45, "steps": [{"from_charge": -2, "to_charge": -1, "G₀W₀'s_level_with_the_atoms_held_eV": 0.65, "r²SCAN+rVV10's_relaxation_energy_eV": 0.04, "change_in_a_larger_supercell_eV": -0.06}]}}}}, "HSE06": {"method": {"name": "HSE06 supercell at one k-point, with the atoms relaxed from where r²SCAN+rVV10 left them after a search in PBEsol, and corrected for its size, with r²SCAN+rVV10's changes of energy in a larger supercell of 114 atoms at four k-points", "program": "Our DFT code, after the semilocal runs in VASP 6.6.1, with our own scripts for the search, the relaxations and the size correction", "known_error": "As it's run here, against 18 measured levels of s and p elements on a site (13 in Si or Ge), this method was 0.08 eV off on average, or 9% of the gap (36% at worst), and mostly too high, where guessing mid-gap is 32% off. That passed our mark. The tests of the method as it's run here weren't blind: the calculation, and our rules for which values count, were refined after results on those cases had been seen, though nothing was fitted to them."}, "values": {"host_band_gap_eV": 1.35, "stable_charges": [0, -1, -2], "further_charges_may_be_stable": true, "transition_levels": [{"charges": "0/-1", "above_valence_band_eV": 0.06, "below_conduction_band_eV": 1.29}, {"charges": "-1/-2", "above_valence_band_eV": 0.51, "below_conduction_band_eV": 0.83}], "capture_of_a_carrier": {"check_of_the_relaxation_energy": {"method": "r²SCAN+rVV10 in VASP, on its own structures, corrected for each cell's size", "in_the_first_supercell_at_one_k_point_eV": 0.05, "in_114_atoms_with_four_k_points_eV": 0.02}, "charge_before": -1, "captures": "electron", "zero_phonon_line_eV": 0.83, "relaxation_energy_eV": 0.03, "mean_phonon_energy_meV": null, "huang_rhys_factor": null, "classical_barrier_to_nonradiative_capture_eV": null, "emission_peak_if_radiative_eV": 0.8, "emission_width_at_300_K_eV": 0.1}}}, "DD-RSH-CAM": {"method": {"name": "DD-RSH-CAM supercell at one k-point, with the atoms relaxed from where r²SCAN+rVV10 left them after a search in PBEsol, and corrected for its size, with r²SCAN+rVV10's changes of energy in a larger supercell of 114 atoms at four k-points", "program": "Our DFT code, after the semilocal runs in VASP 6.6.1, with our own scripts for the search, the relaxations and the size correction", "known_error": "As it's run here, against 16 measured levels of s and p elements on a site (13 in Si or Ge), this method was 0.10 eV off on average, or 10% of the gap (42% at worst), and mostly too high, where guessing mid-gap is 31% off. That passed our mark. It gave no value for 2 more. The tests of the method as it's run here weren't blind: the calculation, and our rules for which values count, were refined after results on those cases had been seen, though nothing was fitted to them."}, "values": {"host_band_gap_eV": 1.38, "stable_charges": [0, -1, -2], "further_charges_may_be_stable": true, "transition_levels": [{"charges": "0/-1", "above_valence_band_eV": 0.09, "below_conduction_band_eV": 1.29}, {"charges": "-1/-2", "above_valence_band_eV": 0.54, "below_conduction_band_eV": 0.84}], "capture_of_a_carrier": {"check_of_the_relaxation_energy": {"method": "r²SCAN+rVV10 in VASP, on its own structures, corrected for each cell's size", "in_the_first_supercell_at_one_k_point_eV": 0.05, "in_114_atoms_with_four_k_points_eV": 0.02}, "charge_before": -1, "captures": "electron", "zero_phonon_line_eV": 0.84, "relaxation_energy_eV": 0.03, "mean_phonon_energy_meV": null, "huang_rhys_factor": null, "classical_barrier_to_nonradiative_capture_eV": null, "emission_peak_if_radiative_eV": 0.8, "emission_width_at_300_K_eV": 0.1}}}}, "agreement": "The functionals r²SCAN+rVV10, HSE06 and DD-RSH-CAM agree that this defect can turn negative (an acceptor level), and that it is stable at a charge of 0, −1 and −2. A level counts here however deep it is, and needn't dope the crystal. Further charges may be stable in each. Of the levels that can be compared, (0/−1) differs most: r²SCAN+rVV10, HSE06 and DD-RSH-CAM put it 16%, 4% and 7% of the way up their gaps, and differ by 12% of the gap. These results aren't independent: the hybrids start from r²SCAN+rVV10's structures and spins, or from each other's, and try no other charge, and r²SCAN+rVV10 takes HSE06's band edges.", "formation_energy_from_the_elements_in_mid_gap": {"about": "The guest comes from its element at 0 K, and any atom that it replaces returns to its own, so no compound limits their chemical potentials. The Fermi level is in the middle of HSE06's gap, and each method has its own lowest charge there. The elements have r²SCAN's structures and magnetic orders in each method, but for weak moments and moves worth under 0.05 eV, and any change that r²SCAN found in a larger supercell is added in each. Unless it's noted otherwise, the r²SCAN and rev-vdW-DF2 values are VASP's, shifted by our DFT code's difference from it on single points in r²SCAN. The HSE06 value comes from the same code and supercells as its levels, with no dispersion forces. The rev-vdW-DF2 value comes from single points in VASP on r²SCAN's structures and spins, at each charge within 0.5 eV of the lowest in r²SCAN. HSE06's and rev-vdW-DF2's formation energies haven't been checked against measurements. HSE06's value rests on elemental Mo, and a hybrid is poorly suited to a metal with partly filled d bands.", "r²SCAN+rVV10": {"program": "VASP, shifted towards our DFT code", "charge": -2, "energy_eV": 2.29}, "HSE06": {"program": "our DFT code", "charge": -2, "energy_eV": 2.71, "by_charge_with_fermi_level_at_valence_band_top_eV": {"0": 3.49, "−1": 3.54, "−2": 4.06}}, "rev-vdW-DF2": {"program": "VASP, shifted towards our DFT code", "charge": -2, "energy_eV": 2.07}, "agreement": {"on_the_sign": "they agree", "spread_eV": 0.64, "spread_as_percent_of_the_mean_size": 27}}, "explaining_quantities": {"about": "These are for the first supercell, and the charges that came out stable, except those whose energy is only an estimate. Each functional relaxes from the last one's structure, and stops once it's predicted to gain under 8 meV more (16 in r²SCAN, after its first step), so distances may be a few hundredths of an Å off its own minimum, or still the last one's. One k-point can split bonds that should be equal, by as much as 6% for a soft centre in a narrow gap, and so a splitting of that size doesn't show a real distortion. A guest's move off its site may be false too. Orbitals are Kohn–Sham ones at the supercell's one k-point, which misses the band edges, and count from that functional's own valence-band top with no correction for the cell's charge, so they aren't transition levels. The nearest atoms needn't all be bonded.", "host_band_edges_on_r²SCAN+rVV10's_structure_with_the_mean_potentials_aligned": {"r²SCAN+rVV10": {"valence_band_top_eV": 0.0, "conduction_band_bottom_eV": 1.02}, "HSE06": {"valence_band_top_eV": -0.29, "conduction_band_bottom_eV": 1.19}}, "host_static_permittivity_in_r²SCAN_principal_values": [5.8, 14.8, 14.8], "r²SCAN+rVV10": {"moments_and_shares": "within VASP's atomic spheres", "nearest_atoms_of_the_replaced_atom_Å": {"S": [2.4, 2.4, 2.4, 2.4, 2.4, 2.41]}, "by_charge": {"0": {"no_atom_moved_in_this_functional": true, "nearest_atoms_Å": {"S": [2.58, 2.58, 2.6, 2.6, 2.61, 2.61], "Mo": [3.22, 3.23, 3.23, 3.23]}, "guest_off_its_site_Å": 0.0, "largest_move_of_a_host_atom_Å": 0.22, "the_cell's_moment_μB": 2, "moment_on_the_guest_μB": 0.04, "highest_filled_orbital": {"eV": -0.38, "percent_on_the_guest": 1}, "lowest_empty_orbital": {"eV": -0.11, "percent_on_the_guest": 3}}, "-1": {"is_settled": false, "no_atom_moved_in_this_functional": true, "nearest_atoms_Å": {"S": [2.57, 2.57, 2.61, 2.61, 2.61, 2.61]}, "guest_off_its_site_Å": 0.01, "largest_move_of_a_host_atom_Å": 0.23, "the_cell's_moment_μB": 1, "moment_on_the_guest_μB": 0.02, "highest_filled_orbital": {"eV": -0.02, "percent_on_the_guest": 3}, "lowest_empty_orbital": {"eV": 0.31, "percent_on_the_guest": 3}}, "-2": {"is_settled": false, "no_atom_moved_in_this_functional": true, "nearest_atoms_Å": {"S": [2.58, 2.58, 2.59, 2.59, 2.6, 2.6], "Mo": [3.22, 3.22]}, "guest_off_its_site_Å": 0.01, "largest_move_of_a_host_atom_Å": 0.21, "the_cell's_moment_μB": 0, "highest_filled_orbital": {"eV": 0.41, "percent_on_the_guest": 3}, "lowest_empty_orbital": {"eV": 0.83, "percent_on_the_guest": 3}}, "-3": {"is_settled": false, "no_atom_moved_in_this_functional": true, "nearest_atoms_Å": {"S": [2.58, 2.58, 2.59, 2.59, 2.59, 2.59]}, "guest_off_its_site_Å": 0.01, "largest_move_of_a_host_atom_Å": 0.2, "the_cell's_moment_μB": 1, "moment_on_the_guest_μB": 0.02, "highest_filled_orbital": {"eV": 0.89, "percent_on_the_guest": 3}, "lowest_empty_orbital": {"eV": 1.08, "percent_on_the_guest": 2}}}}, "HSE06": {"moments_and_shares": "Hirshfeld's and Voronoi's, in our DFT code", "nearest_atoms_of_the_replaced_atom_Å": {"S": [2.39, 2.39, 2.39, 2.39, 2.39, 2.39]}, "by_charge": {"0": {"nearest_atoms_Å": {"S": [2.58, 2.58, 2.6, 2.6, 2.6, 2.6]}, "guest_off_its_site_Å": 0.0, "largest_move_of_a_host_atom_Å": 0.23, "the_cell's_moment_μB": 2, "moment_on_the_guest_μB": 0.1, "highest_filled_orbital": {"eV": -0.45, "percent_on_the_guest": 1}, "lowest_empty_orbital": {"eV": 0.23, "percent_on_the_guest": 4}}, "-1": {"nearest_atoms_Å": {"S": [2.58, 2.58, 2.6, 2.6, 2.6, 2.6]}, "guest_off_its_site_Å": 0.02, "largest_move_of_a_host_atom_Å": 0.24, "the_cell's_moment_μB": 1, "moment_on_the_guest_μB": 0.05, "highest_filled_orbital": {"eV": -0.11, "percent_on_the_guest": 4}, "lowest_empty_orbital": {"eV": 0.78, "percent_on_the_guest": 5}}, "-2": {"no_atom_moved_in_this_functional": true, "nearest_atoms_Å": {"S": [2.57, 2.57, 2.58, 2.58, 2.58, 2.58]}, "guest_off_its_site_Å": 0.01, "largest_move_of_a_host_atom_Å": 0.21, "the_cell's_moment_μB": 0, "highest_filled_orbital": {"eV": 0.42, "percent_on_the_guest": 5}, "lowest_empty_orbital": {"eV": 1.26, "percent_on_the_guest": 5}}, "-3": {"is_settled": false, "no_atom_moved_in_this_functional": true, "nearest_atoms_Å": {"S": [2.57, 2.57, 2.58, 2.58, 2.58, 2.58]}, "guest_off_its_site_Å": 0.01, "largest_move_of_a_host_atom_Å": 0.2, "the_cell's_moment_μB": 1, "moment_on_the_guest_μB": 0.05, "highest_filled_orbital": {"eV": 1.03, "percent_on_the_guest": 5}, "lowest_empty_orbital": {"eV": 1.42, "percent_on_the_guest": 0}}}}, "DD-RSH-CAM": {"moments_and_shares": "Hirshfeld's and Voronoi's, in our DFT code", "nearest_atoms_of_the_replaced_atom_Å": {"S": [2.39, 2.39, 2.39, 2.39, 2.39, 2.39]}, "by_charge": {"0": {"nearest_atoms_Å": {"S": [2.58, 2.58, 2.6, 2.6, 2.6, 2.6]}, "guest_off_its_site_Å": 0.0, "largest_move_of_a_host_atom_Å": 0.23, "the_cell's_moment_μB": 2, "moment_on_the_guest_μB": 0.09, "highest_filled_orbital": {"eV": -0.43, "percent_on_the_guest": 1}, "lowest_empty_orbital": {"eV": 0.28, "percent_on_the_guest": 4}}, "-1": {"nearest_atoms_Å": {"S": [2.58, 2.58, 2.6, 2.6, 2.6, 2.6]}, "guest_off_its_site_Å": 0.02, "largest_move_of_a_host_atom_Å": 0.24, "the_cell's_moment_μB": 1, "moment_on_the_guest_μB": 0.05, "highest_filled_orbital": {"eV": -0.1, "percent_on_the_guest": 4}, "lowest_empty_orbital": {"eV": 0.79, "percent_on_the_guest": 5}}, "-2": {"no_atom_moved_in_this_functional": true, "nearest_atoms_Å": {"S": [2.57, 2.57, 2.58, 2.58, 2.58, 2.58]}, "guest_off_its_site_Å": 0.01, "largest_move_of_a_host_atom_Å": 0.21, "the_cell's_moment_μB": 0, "highest_filled_orbital": {"eV": 0.42, "percent_on_the_guest": 5}, "lowest_empty_orbital": {"eV": 1.26, "percent_on_the_guest": 5}}, "-3": {"is_settled": false, "no_atom_moved_in_this_functional": true, "nearest_atoms_Å": {"S": [2.57, 2.57, 2.58, 2.58, 2.58, 2.58]}, "guest_off_its_site_Å": 0.01, "largest_move_of_a_host_atom_Å": 0.2, "the_cell's_moment_μB": 1, "moment_on_the_guest_μB": 0.05, "highest_filled_orbital": {"eV": 0.98, "percent_on_the_guest": 4}, "lowest_empty_orbital": {"eV": 1.45, "percent_on_the_guest": 0}}}}}, "structure": {"host": {"relaxed_in": "r²SCAN+rVV10", "relaxed_by": "our DFT code", "cell": {"a": 3.173, "c": 12.436}, "sites": [["Mo", "2c", "1/3", "2/3", 0.25], ["S", "4f", "1/3", "2/3", 0.6249]], "starting_structure": "a measured one from the Crystallography Open Database"}, "defect_in_r²SCAN+rVV10": {"supercell_vectors_Å": [[9.52, 0.0, 0.0], [4.76, 8.244, 0.0], [0.0, 0.0, 12.436]], "the_16_nearest_atoms_from_the_guest_by_charge_Å": {"0": [["S", -1.75, -1.01, 1.61], ["S", -1.75, -1.01, -1.61], ["S", 1.77, -1.02, 1.61], ["S", 1.77, -1.02, -1.61], ["S", 0.0, 2.05, 1.61], ["S", 0.0, 2.05, -1.61], ["Mo", 3.22, -0.05, 0.0], ["Mo", -3.23, -0.04, 0.0], ["Mo", 1.57, 2.82, 0.0], ["Mo", -1.65, -2.78, -0.01], ["Mo", -1.58, 2.84, 0.0], ["Mo", 1.66, -2.79, 0.0], ["S", 0.0, -3.64, 1.53], ["S", 0.01, -3.64, -1.54], ["S", -3.15, 1.83, 1.54], ["S", -3.15, 1.83, -1.54]], "-1, not settled": [["S", -1.74, -1.0, -1.61], ["S", -1.74, -1.0, 1.61], ["S", 1.77, -1.03, 1.61], ["S", 1.77, -1.03, -1.61], ["S", -0.01, 2.05, 1.61], ["S", -0.01, 2.06, -1.61], ["Mo", -1.65, -2.77, 0.0], ["Mo", -3.23, -0.02, 0.0], ["Mo", 3.23, -0.06, 0.0], ["Mo", 1.55, 2.84, 0.0], ["Mo", -1.61, 2.84, 0.0], ["Mo", 1.66, -2.81, 0.0], ["S", 3.14, 1.82, 1.53], ["S", 3.14, 1.82, -1.53], ["S", 0.0, -3.64, 1.53], ["S", 0.0, -3.64, -1.53]], "-2, not settled": [["S", -1.74, -1.0, 1.61], ["S", -1.74, -1.0, -1.61], ["S", 1.77, -1.01, 1.6], ["S", 1.77, -1.01, -1.6], ["S", 0.01, 2.04, 1.6], ["S", 0.01, 2.05, -1.6], ["Mo", -3.22, -0.02, 0.0], ["Mo", -1.64, -2.77, 0.0], ["Mo", 3.23, -0.02, 0.0], ["Mo", 1.59, 2.82, 0.0], ["Mo", 1.67, -2.77, 0.0], ["Mo", -1.56, 2.84, 0.0], ["S", 0.02, -3.63, -1.53], ["S", 0.02, -3.63, 1.53], ["S", -3.14, 1.84, -1.53], ["S", -3.14, 1.84, 1.53]], "-3, not settled": [["S", -1.73, -1.0, 1.63], ["S", -1.73, -1.0, -1.62], ["S", 1.76, -1.0, -1.62], ["S", 1.76, -1.0, 1.62], ["S", 0.01, 2.03, 1.62], ["S", 0.01, 2.03, -1.61], ["Mo", -1.64, -2.78, 0.0], ["Mo", -3.22, -0.02, 0.0], ["Mo", 1.67, -2.77, 0.0], ["Mo", 3.24, -0.03, 0.0], ["Mo", -1.57, 2.83, 0.0], ["Mo", 1.59, 2.82, 0.0], ["S", 0.02, -3.63, -1.53], ["S", 0.02, -3.63, 1.53], ["S", -3.14, 1.84, 1.53], ["S", -3.14, 1.84, -1.53]]}}}, "notes": {"on all the methods": ["Charges from 0 to −4 were calculated, in a supercell of 54 atoms whose images lie 9.5 Å apart. There, at one mean-value k-point, away from Γ, VASP relaxed 42 defect structures with PBEsol, and then, with r²SCAN+rVV10, the best at each charge that the defect held. A relaxation stops, often at its first step in the second functional, once it is predicted to gain under 4 meV more in the first or 8 meV in the second (16 after its first step), and that gain is counted. One that runs out of steps may have up to 50 meV left. The size correction (after Kumagai and Oba) uses a static permittivity of 5.8 to 14.8 by axis. That correction takes the crystal as uniform, and served for the search's comparisons of sites, structures and spins in PBEsol and r²SCAN+rVV10, and for relaxation energies. For the formation energies and levels it was then replaced, in each functional and supercell, by a like correction for a Gaussian charge in a stack of dielectric slabs, one for each layer, with 0.7 Å of vacuum between them and the same overall permittivities. That includes a dipole across the nearest gap between layers, whose size was matched to the far atoms' potentials. None of the tests against measurements used the slabs. Of the structures in PBEsol, 20 began from random distortions, at charges of 0, −1, −2, −3 and −4. Where PBEsol left other forms near the best there, the lowest few were relaxed in r²SCAN+rVV10 too. That stage found no clearly lower state that is counted.", "Only the nearest neighbours are listed, so longer bonds may be left out.", "Every value leaves out spin–orbit coupling, which in r²SCAN+rVV10 hardly changes the host's gap.", "The host was relaxed with its symmetry kept. On a coarser k-mesh that both codes took, VASP's gap with the supercell's PAW files differs from our DFT code's in HSE06 by +0.013 eV (+0.9%), and in DD-RSH-CAM by +0.011 eV (+0.7%).", "DD-RSH-CAM's share of exact exchange comes from the electronic permittivity in r²SCAN, and wasn't made self-consistent. Fitted to the screening in the random-phase approximation on r²SCAN's bands, its inverse range is 1.39 Å⁻¹.", "The search can still miss a lower structure. In 91 settled defects of a random sample, twelve further random starting structures at each charge that they held lowered the least energy at some Fermi level by over 0.1 eV in 11, in r²SCAN's first supercell. The median of those falls was 0.4 eV (17% of the gap), and the largest 1.9 eV. Counting unstable charges too, 27 of 424 states fell by over 0.1 eV. This record's values include no such further random structures.", "To scale any error here, 0.1 eV is 6.8% of this crystal's gap in HSE06. The tests and other runs of ours that the methods' notes cite mostly used earlier builds of the programs."], "on r²SCAN+rVV10": ["Aligned by the mean electrostatic potential, HSE06's valence-band top lies 0.29 eV below r²SCAN+rVV10's, and its conduction-band bottom 0.17 eV above r²SCAN+rVV10's, whose gap is 1.02 eV with the supercell's settings. Unless it is said below, a deep level stays put while those edges move, so its depth changes by that edge's shift.", "With r²SCAN+rVV10, VASP also relaxed the states that are stable or nearly so in a larger supercell, of 114 atoms whose images lie 13.8 Å apart, and corrected them likewise. That changed their energies by −0.38 eV at 0, −0.39 eV at −1, −0.45 eV at −2 and −0.43 eV at −3. In that cell they and the perfect crystal were last relaxed with four k-points in place of one, which by itself changed their energies by up to 0.03 eV. The results include those changes, while the structures and the relaxation that follows a capture are the first cell's. Any other charge takes the change of the nearest one that was repeated. Counting from the valence-band top, the first cell alone gave (0/−1) at 0.25 eV; (−1/−2) at 0.70 eV; (−2/−3) at 1.36 eV. Not all of that is settled. A still larger cell might move the formation energy by up to as much again, either way.", "Where one more hole or electron leaves the structure and the other spins much as they were, the number of such carriers that are taken to move with their band edge grows by at most one, and beyond the stable charges it doesn't fall. ", "At a charge of −2, it has 6 S at 2.59 Å, where Mo had 6 S at 2.40 Å. At a charge of −1, with one unpaired electron and 74% of the atoms' spin on four Mo, it has 6 S at 2.57 to 2.61 Å, where Mo had 6 S at 2.40 Å. At a charge of −3, with one unpaired electron and 72% of the atoms' spin on six Mo, it has 6 S at 2.59 Å, where Mo had 6 S at 2.40 Å. At a charge of 0, with two unpaired electrons and 86% of the atoms' spin on six Mo, it has 6 S at 2.60 Å, where Mo had 6 S at 2.40 Å.", "At a charge of −1 the defect can capture an electron from the conduction-band bottom, which frees 0.84 eV. The atoms then move, by 0.9 amu^½ Å in mass-weighted distance, and give 0.05 eV to phonons, so the emission peaks at 0.79 eV. They relax too little within the cell for the phonons' energy to be told from noise, but by a classical estimate the band is 0.12 eV wide at half its height at 300 K. As it came, that energy is 34 meV, for a Huang–Rhys factor of 1.5, which is only for information. The two states' parabolas cross 3.2 eV up, which is the classical barrier to capture without light. Any error in HSE06's gap passes into these energies. With so little relaxation the barrier can't be told from noise either. In our tests of an earlier version of this method in GaN, emission peaks were 0.15 to 0.9 eV too low, or 4 to 26% of its gap.", "Each layer's mean position in its plane was held, since in a supercell one defect can make whole layers slide, as it couldn't in a large crystal. The spin isn't settled, since in the first supercell, with three unpaired electrons the charge of −1 lies only about 0.13 eV higher than with one; and with two unpaired electrons the charge of −2 lies only about 0.08 eV higher than with none. No run was made at a positive charge, since the search stops where PBEsol shows no level of the defect's own for more holes, so such a state isn't ruled out.", "At a charge of −3 the last electron lies on the host, is repelled by the defect, and is bound by less than the conduction-band bottom moves from r²SCAN to HSE06, so that charge isn't counted. Whether a charge more negative than −2 is stable isn't known, since that turns on an energy that this method can't give.", "These numbers aren't settled, and are only for information. With the Fermi level at the valence-band top, the formation energy came out at 7.13 eV at a charge of −3 and 9.15 eV at −4. Counted from the valence-band top, the runs put the level (−2/−3) at 1.39 eV.", "The chemical potentials rest on energies at 0 K in r²SCAN+rVV10, by our DFT code, of the elements, the host and any competing phases, each relaxed within its symmetry and searched for lower magnetic states in small cells. Those phases were picked from lists of known and predicted crystals by earlier calculations and learned potentials' estimates, so one may have been missed. Unmeasured cells that seem to be only the host with a little of the guest weren't counted."], "on HSE06": ["Our DFT code then relaxed the perfect cell and seven of the defect's structures in HSE06, on the same lattice but without dispersion forces. The perfect cell's atoms moved by up to 0.02 Å, which gained 0.14 eV, and the defect's structures were given the same moves beforehand. The valence-band top and the gap of 1.35 eV are HSE06's by our DFT code for the crystal's own cell, whose atoms were relaxed likewise, but on a k-mesh and with its symmetry kept. That narrowed the gap by 0.13 eV.", "A charge of −3 isn't counted, since in r²SCAN the last carrier at −3 lies on the host, and is repelled by the defect.", "At each structure's end our DFT code searched for a lower electronic state, with the net spin free. The atoms were held in that search, so it can miss a state that is lower only once they have moved. At a charge of −4 the state that counts is that search's, with opposed moments and no net spin, and lies 0.19 eV below the state with no net spin from which the search began, which is part of its gain on relaxing.", "With r²SCAN+rVV10, VASP also relaxed the states that are stable or nearly so in a larger supercell, of 114 atoms whose images lie 13.8 Å apart, and corrected them likewise. That changed their energies by −0.38 eV at 0, −0.39 eV at −1, −0.45 eV at −2 and −0.43 eV at −3. In that cell they and the perfect crystal were last relaxed with four k-points in place of one, which by itself changed their energies by up to 0.03 eV. HSE06 wasn't run in that cell, and its energies at those charges are given the same changes. Any other charge takes the change of the nearest one that was repeated.", "As the Fermi level rises through the gap, the defect's charge seems to go from 0 to −1, then −2, then −3. (0/−1) lies 0.06 eV above the valence-band top and 1.29 eV below the conduction-band bottom. (−1/−2) lies 0.51 eV above the valence-band top and 0.83 eV below the conduction-band bottom. (−2/−3) isn't settled, and came out 1.24 eV above the valence-band top and 0.11 eV below the conduction-band bottom. No positive state was found to be stable in the gap.", "Counting from the valence-band top, the study from r²SCAN+rVV10's energies, in HSE06's gap of 1.48 eV on r²SCAN's structure, has (0/−1) at 0.24 eV; (−1/−2) at 0.64 eV; (−2/−3) at 1.38 eV. Not all of that study's levels are settled.", "At a charge of −2, it has 6 S at 2.58 Å, where Mo had 6 S at 2.39 Å. At a charge of −1, with one unpaired electron and 85% of the atoms' spin on six Mo, it has 6 S at 2.59 Å, where Mo had 6 S at 2.39 Å. At a charge of −3, with one unpaired electron and 56% of the atoms' spin on five Mo, it has 6 S at 2.57 Å, where Mo had 6 S at 2.39 Å. At a charge of 0, with two unpaired electrons and 77% of the atoms' spin on six Mo, it has 6 S at 2.59 Å, where Mo had 6 S at 2.39 Å.", "The defect's own relaxation in HSE06 gained 0.01 eV at 0, 0.01 eV at −1, 0.00 eV at −2, 0.00 eV at −3 and 0.19 eV at −4.", "At a charge of −1 the defect can capture an electron from the conduction-band bottom, which frees 0.83 eV. The atoms then move, by 0.8 amu^½ Å in mass-weighted distance, and give 0.03 eV to phonons, so the emission peaks at 0.80 eV. They relax too little within the cell for the phonons' energy to be told from noise, but by a classical estimate the band is 0.10 eV wide at half its height at 300 K. As it came, that energy is 34 meV, for a Huang–Rhys factor of 1.0, which is only for information. The two states' parabolas cross 4.6 eV up, which is the classical barrier to capture without light. Any error in HSE06's gap passes into these energies. With so little relaxation the barrier can't be told from noise either. This hybrid's light, as it's calculated here, wasn't checked against measurement.", "Each layer's mean position in its plane was held, since in a supercell one defect can make whole layers slide, as it couldn't in a large crystal. No run was made at a positive charge, since the search stops where PBEsol shows no level of the defect's own for more holes, so such a state isn't ruled out. That near the conduction-band bottom, and at so high a charge, (−2/−3) may not lie in the gap at all, given the error of the correction for the cell's size."], "on DD-RSH-CAM": ["Our DFT code then relaxed the perfect cell and seven of the defect's structures in DD-RSH-CAM, on the same lattice but without dispersion forces. The perfect cell's atoms moved by up to 0.02 Å, which gained 0.14 eV, and the defect's structures were given the same moves beforehand. The valence-band top and the gap of 1.38 eV are DD-RSH-CAM's by our DFT code for the crystal's own cell, whose atoms were relaxed likewise, but on a k-mesh and with its symmetry kept. That narrowed the gap by 0.11 eV. DD-RSH-CAM's share of exact exchange falls from 100% at short range to 8% at long range, which is the inverse of the crystal's electronic permittivity, and is half way between at 0.3 Å. Where a band edge is made of d levels whose shell isn't full, DD-RSH-CAM's gap can be far too wide: by 1 to 3 eV in the monoxides from MnO to NiO (Liu et al., 2020, J. Phys.: Condens. Matter 32, 015502). In our tests it is 0.7 eV too wide in TiO₂, whose shell is empty, and in LiCoO₂, whose cobalt has no moment, it is 6.5 eV where HSE06 gives 4.2.", "A charge of −3 isn't counted, since in r²SCAN the last carrier at −3 lies on the host, and is repelled by the defect.", "At each structure's end our DFT code searched for a lower electronic state, with the net spin free. The atoms were held in that search, so it can miss a state that is lower only once they have moved. At a charge of −4 the state that counts is that search's, with opposed moments and no net spin, and lies 0.15 eV below the state with no net spin from which the search began, which is part of its gain on relaxing.", "With r²SCAN+rVV10, VASP also relaxed the states that are stable or nearly so in a larger supercell, of 114 atoms whose images lie 13.8 Å apart, and corrected them likewise. That changed their energies by −0.38 eV at 0, −0.39 eV at −1, −0.45 eV at −2 and −0.43 eV at −3. In that cell they and the perfect crystal were last relaxed with four k-points in place of one, which by itself changed their energies by up to 0.03 eV. DD-RSH-CAM wasn't run in that cell, and its energies at those charges are given the same changes. Any other charge takes the change of the nearest one that was repeated.", "As the Fermi level rises through the gap, the defect's charge seems to go from 0 to −1, then −2, then −3. (0/−1) lies 0.09 eV above the valence-band top and 1.29 eV below the conduction-band bottom. (−1/−2) lies 0.54 eV above the valence-band top and 0.84 eV below the conduction-band bottom. (−2/−3) isn't settled, and came out 1.26 eV above the valence-band top and 0.12 eV below the conduction-band bottom. No positive state was found to be stable in the gap.", "Counting from the valence-band top, the study from r²SCAN+rVV10's energies, in HSE06's gap of 1.5 eV, has (0/−1) at 0.24 eV; (−1/−2) at 0.64 eV; (−2/−3) at 1.38 eV. That puts (0/−1) 1.24 eV, (−1/−2) 0.84 eV and (−2/−3) 0.09 eV below HSE06's conduction-band bottom. Not all of that study's levels are settled.", "At a charge of −2, it has 6 S at 2.58 Å, where Mo had 6 S at 2.39 Å. At a charge of −1, with one unpaired electron and 85% of the atoms' spin on six Mo, it has 6 S at 2.58 to 2.60 Å, where Mo had 6 S at 2.39 Å. At a charge of −3, with one unpaired electron and 57% of the atoms' spin on five Mo, it has 6 S at 2.57 Å, where Mo had 6 S at 2.39 Å. At a charge of 0, with two unpaired electrons and 78% of the atoms' spin on six Mo, it has 6 S at 2.59 Å, where Mo had 6 S at 2.39 Å.", "The defect's own relaxation in DD-RSH-CAM gained 0.01 eV at 0, 0.01 eV at −1, 0.00 eV at −2, 0.00 eV at −3 and 0.15 eV at −4.", "At a charge of −1 the defect can capture an electron from the conduction-band bottom, which frees 0.84 eV. The atoms then move, by 0.8 amu^½ Å in mass-weighted distance, and give 0.03 eV to phonons, so the emission peaks at 0.80 eV. They relax too little within the cell for the phonons' energy to be told from noise, but by a classical estimate the band is 0.10 eV wide at half its height at 300 K. As it came, that energy is 34 meV, for a Huang–Rhys factor of 1.0, which is only for information. The two states' parabolas cross 4.9 eV up, which is the classical barrier to capture without light. Any error in DD-RSH-CAM's gap passes into these energies. With so little relaxation the barrier can't be told from noise either. This hybrid's light, as it's calculated here, wasn't checked against measurement.", "Each layer's mean position in its plane was held, since in a supercell one defect can make whole layers slide, as it couldn't in a large crystal. No run was made at a positive charge, since the search stops where PBEsol shows no level of the defect's own for more holes, so such a state isn't ruled out. That near the conduction-band bottom, and at so high a charge, (−2/−3) may not lie in the gap at all, given the error of the correction for the cell's size."]}, "run_times": ["HSE06 single point, with a search for lower states, in our DFT code (54 atoms): 192 s on 8 vCPUs (AMD EPYC).", "HSE06 relaxation, with a search for lower states, in our DFT code (54 atoms): 106 s on 8 vCPUs (AMD EPYC).", "HSE06 band edges of the host in our DFT code (6 atoms): 6 s on 16 vCPUs (AMD EPYC).", "HSE06 relaxation of the host's own cell in our DFT code (6 atoms): 13 s on 8 vCPUs (AMD EPYC).", "HSE06 band edges of the host in our DFT code (6 atoms): 16 s on 8 vCPUs (Intel Xeon).", "HSE06 relaxation, with a search for lower states, in our DFT code, 7 runs (54 atoms): 21 to 42 s each on one H200.", "DD-RSH-CAM single point, with a search for lower states, in our DFT code (54 atoms): 242 s on 8 vCPUs (AMD EPYC).", "DD-RSH-CAM relaxation, with a search for lower states, in our DFT code (54 atoms): 112 s on 8 vCPUs (AMD EPYC).", "DD-RSH-CAM band edges of the host in our DFT code (6 atoms): 6 s on 16 vCPUs (AMD EPYC).", "DD-RSH-CAM relaxation of the host's own cell in our DFT code (6 atoms): 11 s on 8 vCPUs (AMD EPYC).", "DD-RSH-CAM band edges of the host in our DFT code (6 atoms): 17 s on 8 vCPUs (Intel Xeon).", "DD-RSH-CAM relaxation, with a search for lower states, in our DFT code, 7 runs (54 atoms): 34 to 53 s each on one H200.", "HSE06 single point, with a search for lower states, in our DFT code (54 atoms): 10 s on one H100.", "DD-RSH-CAM single point, with a search for lower states, in our DFT code (54 atoms): 12 s on one H100.", "HSE06 single point of a reference in our DFT code, 2 runs (1 atoms): 11 to 12 s each on 8 vCPUs (AMD EPYC).", "r²SCAN+rVV10 single point, with a search for lower states, in our DFT code, 5 runs (54 atoms): 63 to 193 s each on 8 vCPUs (AMD EPYC).", "r²SCAN+rVV10 single point of a reference in our DFT code, 2 runs (1 atoms): 4 s each on 8 vCPUs (AMD EPYC).", "G₀W₀ of the host in our DFT code (6 atoms): 5 s on 32 vCPUs (AMD EPYC).", "G₀W₀ of a doped supercell in our DFT code (54 atoms): 171 s on 16 vCPUs (AMD EPYC)."]}